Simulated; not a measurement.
{"formula": "YGa3(BO3)4", "space_group": "R32", "property": "spin–orbit splittings at the band edges", "method": {"name": "r²SCAN with spin–orbit coupling", "program": "dft", "known_error": "In our tests on 11 semiconductors with no atom heavier than tellurium, r²SCAN's split-off energies were typically 5% under the measured ones (in Carrier and Wei, arXiv:cond-mat/0403409), while its gaps are usually too narrow, and its spin splittings have had only one test against measurement (Sakano et al., arXiv:1205.3005)."}, "notes": ["The bands, and so the gap, were made self-consistent with spin–orbit coupling, with no atom moved.", "Coordinates of k are in the reciprocal axes of the conventional cell.", "The remaining notes are on the crystal's structure and ground state.", "The gap in r²SCAN is typically 20 to 30% too narrow, by our tests."], "values": {"r²SCAN_gap_without_the_coupling_eV": 5.55, "r²SCAN_gap_with_the_coupling_eV": 5.55, "valence_top_at": "zone-boundary point k = (0, 1, 0.5)", "conduction_bottom_at": "Γ", "valence_spin_splitting_meV": 0, "valence_spin_splitting_coefficient_α_eV_Å": "under 0.05", "conduction_spin_splitting_meV": 0, "conduction_spin_splitting_coefficient_α_eV_Å": "under 0.05"}, "structure": {"cell": {"a": 9.45, "c": 7.433}, "sites": [["Y", "3a", 0, 0, 0], ["Ga", "9d", 0.5511, 0, 0], ["B", "3b", 0, 0, 0.5], ["B", "9e", 0.4465, 0, 0.5], ["O", "9e", 0.5919, 0, 0.5], ["O", "9e", 0.8543, 0, 0.5], ["O", "18f", 0.0272, 0.2123, 0.1832]], "relaxed_in": "r²SCAN", "starting_structure": "a calculated one from the Materials Project"}, "ground_state": {"method": "r²SCAN", "program": "dft", "energy_above_hull_meV_per_atom": 5, "magnetic_order": "none"}, "notes_on_the_results": {"notes": ["Without the coupling, the valence edge at the zone-boundary point k = (0, 1, 0.5) has three levels within 283 meV. With it, the second pair of levels there lies 282 meV lower than the first, and the third 284 meV lower. The closest fit to one threefold level has a split-off energy of 3.7 meV. That doesn't count as a value, since unrelated levels can fit so small an energy by chance.", "Without the coupling, the conduction edge isn't a threefold level that lies clear of the other bands, so it gets no split-off energy.", "Spins at the valence edge: the band's two branches lie within 1 meV of each other. Near the zone-boundary point k = (0, 1, 0.5) they have no splitting that is linear in k, or one with a coefficient under 0.05 eV Å.", "Spins at the conduction edge: the band's two branches lie within 1 meV of each other. Near Γ they have no splitting that is linear in k, or one with a coefficient under 0.05 eV Å."]}, "run_times": {"this_property": ["r²SCAN+SOC single point with band energies (20 atoms, 54 k-points, with a search for the band edges over many further k-points): 29 s on 16 vCPUs (AMD EPYC)."]}}